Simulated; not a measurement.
{"formula": "Ta4Co5As5", "space_group": "I-4", "property": "point defect", "of": {"defect": "O on As's site", "site": ["As", "2c", 0, 0.5, 0.25]}, "method": {"name": "HSE06 supercell at one k-point, with the atoms held where r²SCAN left them after a search in PBEsol, and corrected for its size", "program": "VASP 6.6.1, with our DFT code for the band gap and the permittivities, and pydefect 0.10.1 for the correction"}, "notes": ["Each charge's spin was chosen at a k-point that splits degenerate levels, and in PBEsol unless another came close there, so a higher one may be the true one. Only the nearest neighbours are listed, so longer bonds may be left out.", "The remaining notes are on the crystal's structure and ground state.", "The gap in r²SCAN is typically 20 to 30% too narrow, by our tests."], "caution": "Some of these results are doubtful; see the notes after them.", "values": {"host_band_gap_eV": 1.89, "stable_charges": null, "transition_levels": [{"charges": "+1/0", "above_valence_band_eV": 0.61, "below_conduction_band_eV": 1.27}, {"charges": "0/-1", "above_valence_band_eV": 0.83, "below_conduction_band_eV": 1.06}, {"charges": "-1/-2", "above_valence_band_eV": 1.66, "below_conduction_band_eV": 0.22}, {"charges": "-2/-3", "above_valence_band_eV": null, "below_conduction_band_eV": null}]}, "structure": {"cell": {"a": 8.854, "c": 5.656}, "sites": [["Ta", "8g", 0.0979, 0.2003, 0.2517], ["Co", "2a", 0, 0, 0], ["Co", "8g", 0.1061, 0.7095, 0.4876], ["As", "2c", 0, 0.5, 0.25], ["As", "8g", 0.0946, 0.2124, 0.7512]], "relaxed_in": "r²SCAN", "starting_structure": "a calculated one from the Open Quantum Materials Database"}, "ground_state": {"method": "r²SCAN", "program": "our DFT code", "energy_above_hull_meV_per_atom": 0, "magnetic_order": "none"}, "notes_on_the_results": {"notes": ["Charges from +1 to −3 were calculated, in a supercell of 56 atoms whose images lie 10.5 Å apart. There, at one mean-value k-point, away from Γ, VASP relaxed 24 defect structures with PBEsol, and then, with r²SCAN, the best at each charge that the defect held. A relaxation stops, often at its first step in the second functional, once it is predicted to gain under 4 meV more in the first or 8 meV in the second, and that gain is counted. One that runs out of steps may have up to 50 meV left. The size correction (after Kumagai and Oba) uses a static permittivity of 25. Of two sites it is on the one that is lowest at a charge of +1, by 0.24 eV in PBEsol. Its other charges were started only there, and on another site its levels may differ.", "VASP then ran HSE06 on five of the defect's structures and on the perfect cell, with the atoms held. Those are the states that were stable in r²SCAN or might become so, and the hybrid hasn't tested any other charge. The valence-band top is the perfect cell's highest level, moved by r²SCAN's step from its k-point to the true top, and the gap of 1.9 eV is HSE06's by our DFT code. These values leave out spin–orbit coupling, which narrows the ground state's gap by 0.02 eV.", "A carrier is widely spread in the hybrid. In so small a cell its exchange with itself and the size correction then make its level too deep, so that isn't settled.", "As the Fermi level rises through the gap, the defect's charge seems to go from +1 to 0, then −1, then −2, then −3. (+1/0) lies 0.61 eV above the valence-band top and 1.27 eV below the conduction-band bottom. (0/−1) lies 0.83 eV above the valence-band top and 1.06 eV below the conduction-band bottom. (−1/−2) lies 1.66 eV above the valence-band top and 0.22 eV below the conduction-band bottom. (−2/−3) isn't settled, and came out 1.82 eV above the valence-band top and 0.06 eV below the conduction-band bottom.", "Counting from the valence-band top, the study from r²SCAN's energies, in the same gap, has (+1/0) at 0.79 eV; (0/−1) at 0.93 eV; (−1/−2) at 1.73 eV.", "At a charge of +1, it has 4 Co at 2.38 to 2.52 Å and 4 Ta at 2.64 to 2.83 Å, where As had 4 Co at 2.48 Å and 4 Ta at 2.79 Å. At a charge of 0, with one unpaired electron and 60% of the atoms' spin on two Co, it has 3 Ta at 2.02 to 2.94 Å and 2 Co at 2.14 to 2.22 Å, where As had 4 Co at 2.48 Å and 4 Ta at 2.79 Å (of which 1 Ta is now 3.56 Å away and 2 Co are now 2.95 to 3.06 Å away), and lies 0.8 Å off the site. At a charge of −1, it has 3 Co at 2.03 to 2.64 Å and 2 Ta at 2.04 to 2.07 Å, where As had 4 Co at 2.48 Å and 4 Ta at 2.79 Å (of which 2 Ta are now 3.66 to 3.73 Å away and 1 Co is now 3.68 Å away), and lies 1.2 Å off the site. At a charge of −2, with one unpaired electron and 46% of the atoms' spin on one Co, it has 2 Co at 1.99 to 2.62 Å and 2 Ta at 2.01 to 2.05 Å, where As had 4 Co at 2.48 Å and 4 Ta at 2.79 Å (of which 2 Ta are now 3.69 Å away and 2 Co are now 2.80 to 3.67 Å away), and lies 1.2 Å off the site. At a charge of −3, with two unpaired electrons and 46% of the atoms' spin on two Co, it has 1 Co at 1.98 Å and 2 Ta at 2.00 Å, where As had 4 Co at 2.48 Å and 4 Ta at 2.79 Å (of which 2 Ta are now 3.69 Å away and 3 Co are now 2.78 to 3.69 Å away), and lies 1.2 Å off the site.", "At a charge of −3 a carrier has a wide orbital, which in so small a cell gains up to 0.15 eV too much by exchange with itself, so it may be bound that much less.", "This method has missed carriers that trap themselves on low-spin Co in its oxides, so it may miss one on Co here, and a level near a band edge may in truth be deeper. That near the conduction-band bottom, and at so high a charge, (−1/−2) and (−2/−3) may not lie in the gap at all, given the error of the correction for the cell's size.", "The charge 0 is stable by only 0.11 eV, which is within this method's error, so it may not be stable at all. HSE06 may make the gap of a non-magnetic compound of Co far too wide, as it does pyrite's by over 1 eV, so levels may lie nearer one edge or both than is given."], "on_the_method": {"known_error": "Twenty donors' levels were 0.13 eV from measured ones on average, but the eight deeper than 0.1 eV were 0.3 off and the worst 1.2."}}, "run_times": {"this_property": ["Our DFT code, r²SCAN single point (14 atoms, 45 k-points): 15 s on 4 vCPUs (AMD EPYC).", "Our DFT code, HSE06 single point with band energies (14 atoms, 81 k-points, bands at 7 k-points): 3.9 min on 16 vCPUs (AMD EPYC).", "Our DFT code, r²SCAN single point with band energies (14 atoms, 5×5×5 k-mesh, bands at 4 k-points): 26 s on 4 vCPUs (AMD EPYC).", "Our DFT code, r²SCAN DFPT Γ-point phonons, permittivity and Born charges with their ground state (14 atoms, 96 k-points, further k-points of its own for the field's response): 77 s on 16 vCPUs (AMD EPYC).", "pydefect, finite-size charge corrections, 31 runs: 2 to 4 s each on 4 vCPUs (AMD EPYC), summing to 91 s.", "Its runs, timed or not, include those on the perfect crystal, and the semilocal search for the defect's structures."]}}